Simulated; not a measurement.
{"formula": "NbOsB", "space_group": "Pbam", "property": "electric field gradients and quadrupole couplings", "method": {"name": "r²SCAN", "program": "dft", "known_error": "These runs use's own PAW data, which differ from the ground state's."}, "notes": ["The gradients are for atoms at rest. Vzz is the tensor's principal value of largest size. A coupling is the size of eQVzz/h, for the isotope's tabulated quadrupole moment Q (Stone, IAEA, INDC(NDS)-0833, 2021). A site's number counts its element's sites in the structure's order.", "Spin–orbit coupling is left out, which can move the gradients at and beside Os. In our tests it moved some heavy elements' by next to nothing, and Bi's in Bi₂Se₃ by over half."], "caution": "Some of these results are doubtful; see the notes after them.", "structure": {"cell": {"a": 9.066, "b": 15.762, "c": 3.095}, "sites": [["Nb", "4g", 0.0151, 0.094, 0], ["Nb", "4g", 0.1876, 0.7028, 0], ["Nb", "4g", 0.1998, 0.4956, 0], ["Os", "4h", 0.0161, 0.5945, 0.5], ["Os", "4h", 0.0611, 0.2347, 0.5], ["Os", "4h", 0.22, 0.8556, 0.5], ["B", "4g", 0.1092, 0.3323, 0], ["B", "4h", 0.105, 0.9977, 0.5], ["B", "4h", 0.215, 0.0978, 0.5]], "relaxed_in": "r²SCAN", "starting_structure": "a calculated one from the Materials Project"}, "values": {"sites": {"Nb1": {"Vzz_1e21_V_per_m2": 3.95, "asymmetry": 0.99, "isotope": "93Nb", "quadrupole_coupling_size_MHz": 30.5, "highest_NQR_line_MHz": 4.66}, "Nb2": {"Vzz_1e21_V_per_m2": -4.5, "asymmetry": 0.6, "isotope": "93Nb", "quadrupole_coupling_size_MHz": 34.8, "highest_NQR_line_MHz": 5.63}, "Nb3": {"Vzz_1e21_V_per_m2": -4.81, "asymmetry": 0.24, "isotope": "93Nb", "quadrupole_coupling_size_MHz": 37.2, "highest_NQR_line_MHz": 6.17}, "Os1": {"Vzz_1e21_V_per_m2": 15.5, "asymmetry": 0.42, "Vzz_axis": "along c", "isotope": "189Os", "quadrupole_coupling_size_MHz": 323, "highest_NQR_line_MHz": 166}, "Os2": {"Vzz_1e21_V_per_m2": -18.2, "asymmetry": 0.75, "Vzz_axis": "at 51° to its shortest bond (to B)", "isotope": "189Os", "quadrupole_coupling_size_MHz": 378, "highest_NQR_line_MHz": 206}, "Os3": {"Vzz_1e21_V_per_m2": 16.0, "asymmetry": 0.61, "Vzz_axis": "along c", "isotope": "189Os", "quadrupole_coupling_size_MHz": 332, "highest_NQR_line_MHz": 176}, "B1": {"Vzz_1e21_V_per_m2": -0.15, "asymmetry": 0.75, "isotope": "11B", "quadrupole_coupling_size_MHz": 0.147, "highest_NQR_line_MHz": 0.08}, "B2": {"Vzz_1e21_V_per_m2": -0.46, "asymmetry": 0.61, "isotope": "11B", "quadrupole_coupling_size_MHz": 0.455, "highest_NQR_line_MHz": 0.241}, "B3": {"Vzz_1e21_V_per_m2": -0.48, "asymmetry": 0.29, "isotope": "11B", "quadrupole_coupling_size_MHz": 0.468, "highest_NQR_line_MHz": 0.237}}}, "ground_state": {"method": "r²SCAN", "program": "dft", "energy_above_hull_meV_per_atom": 0, "magnetic_order": "none"}, "notes_on_the_results": {"notes": ["By Löwdin's projections in the DFT code, Os1's d orbitals hold 6.89 electrons, and dxy + dx²−y² − (dxz + dyz)/2 − dz² is +0.03, with z along the axis of Vzz; Os2's d orbitals hold 6.90 electrons, and dxy + dx²−y² − (dxz + dyz)/2 − dz² is −0.02, with z along the axis of Vzz; Os3's d orbitals hold 6.90 electrons, and dxy + dx²−y² − (dxz + dyz)/2 − dz² is +0.03, with z along the axis of Vzz. These counts move charge from anions to cations, so they compare only between sites with like neighbours, and to about 0.03 electron. A positive imbalance makes Vzz more positive, but uneven p orbitals, which aren't counted, often outweigh it.", "At Nb1, Nb2, Nb3, B1, B2 and B3, a coarser mesh of k-points may change the gradient by up to a quarter, or by 0.04 × 10²¹ V/m² where it is small.", "We haven't compared a gradient at Os1, Os2 and Os3 with measurement, so the known error doesn't cover it.", "Where the asymmetry is near 1, Vzz's sign and axis say little."]}, "run_times": {"this_property": ["r²SCAN single point with electric field gradients (36 atoms, 216 k-points): 10 min on 4 vCPUs (Intel Xeon).", "r²SCAN single point with electric field gradients on a coarser k-mesh as a check (36 atoms, 120 k-points): 4.4 min on 4 vCPUs (Intel Xeon).", "r²SCAN single point (36 atoms, 192 k-points): 45 s on 16 vCPUs (AMD EPYC).", "Together these used 71 vCPU-minutes."]}}